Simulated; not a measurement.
{"formula": "Sr2Au3Ga2", "space_group": "Cmcm", "property": "Mössbauer parameters", "of": {"nucleus": "197Au"}, "method": {"name": "r²SCAN", "program": "dft", "known_error": "Those of linear gold(I) were 11 to 38% too small, and those of square-planar gold(III) up to 1.9 mm/s off, most of all where the measured one is near zero."}, "notes": ["Spin–orbit coupling is left out, which can move the gradients at and beside Au. In our tests it moved some heavy elements' by next to nothing, and Bi's in Bi₂Se₃ by over half.", "Where the asymmetry is near 1, the signs and Vzz's axis say little.", "The line was fitted to shifts from −1.47 to +2.45 mm/s, so one outside that range may be further off."], "structure": {"cell": {"a": 4.379, "b": 19.802, "c": 7.514}, "sites": [["Sr", "4c", 0, 0.0544, 0.25], ["Sr", "4c", 0, 0.844, 0.25], ["Au", "4c", 0, 0.221, 0.25], ["Au", "8f", 0, 0.4344, 0.0568], ["Ga", "8f", 0, 0.3076, 0.5616]], "relaxed_in": "r²SCAN", "starting_structure": "a calculated one from the Alexandria database"}, "values": {"sites": {"Au1": {"isomer_shift_mm_per_s": null, "quadrupole_splitting_mm_per_s": 2.62, "Vzz_1e21_V_per_m2": 22.4, "asymmetry": 0.8, "Vzz_axis": "along b"}, "Au2": {"isomer_shift_mm_per_s": null, "quadrupole_splitting_mm_per_s": -3.94, "Vzz_1e21_V_per_m2": -32.5, "asymmetry": 0.96, "Vzz_axis": "along b"}}}, "ground_state": {"method": "r²SCAN", "program": "dft", "energy_above_hull_meV_per_atom": 12, "magnetic_order": "none"}, "notes_on_the_results": {"notes": ["The parameters are for atoms at rest. Velocities are for the γ ray of 77.3 keV. The splitting has the sign of eQVzz, for the ground level's tabulated quadrupole moment Q of +547 mb (Stone, IAEA, INDC(NDS)-0833, 2021). A site's number counts its element's sites in the structure's order.", "At Au1 the isomer shift comes out as +4.10 mm/s.", "At Au2 the isomer shift comes out as +5.60 mm/s.", "By Löwdin's projections in the DFT code, Au1's d orbitals hold 9.56 electrons, and dxy + dx²−y² − (dxz + dyz)/2 − dz² is −0.07, with z along the axis of Vzz; Au2's d orbitals hold 9.68 electrons, and dxy + dx²−y² − (dxz + dyz)/2 − dz² is +0.04, with z along the axis of Vzz. These counts move charge from anions to cations, so they compare only between sites with like neighbours, and to about 0.03 electron. A positive imbalance makes Vzz more positive, but uneven p orbitals, which aren't counted, often outweigh it.", "The isomer shift is against a source in Pt, from the density at the nucleus by a straight line that is fitted to the measured shifts of 12 sites. It misses those by nearly a fifth of their range, so the shift isn't given as a value."]}, "run_times": {"this_property": ["r²SCAN single point with electric field gradients (14 atoms, 756 k-points): 1.7 min on 4 vCPUs (Intel Xeon).", "r²SCAN single point with electric field gradients on a coarser k-mesh as a check (14 atoms, 320 k-points): 47 s on 4 vCPUs (Intel Xeon).", "r²SCAN single point (14 atoms, 320 k-points): 23 s on 16 vCPUs (AMD EPYC).", "Together these used 16 vCPU-minutes."]}}